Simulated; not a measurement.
{"formula": "Sc4Ir3In", "space_group": "P4/mmm", "property": "relaxed structure and formation energy", "method": {"name": "r²SCAN", "program": "our DFT code", "known_error": "On alloys and other crystals with few anions or none in our tests, it missed measured formation enthalpies by 0.05 eV per atom and volumes by 1.5% on average. Its competing phases and elements may have used any of our builds. Put on one zero, their energies agreed within 0.13 meV per atom in nine of ten, but about one magnetic run in fifty ended in another state."}, "notes": ["A learned potential took the relaxation's first steps, and DFT finished it. No distortion of lower symmetry was looked for, except any that an order of spins or orbitals brings, so the crystal may be unstable against one.", "The values with spin–orbit coupling rest on a further run, with no atom moved and the spins started along c. All the others leave it out. In our tests on six compounds, our DFT code and VASP differed by 0.01 eV per atom on average in the coupling's effect on the formation energy.", "The hull is built from a list of measured and predicted phases of these elements, in the same method. Most of those were relaxed by a learned potential and then loosely by DFT, which in a few left the potential's cell as it was.", "In our tests the cohesive energies of 22 transition metals missed by 0.4 eV per atom on average, and a compound carries its elements' errors in proportion.", "The states at the Fermi level are averaged over about 0.1 eV.", "A label such as Ir1 counts that element's sites, in the structure's order.", "The formation energy is relative to hcp Sc (ferromagnetic in r²SCAN, unlike the real metal; the moments lower that metal by about 40 meV per Sc atom), fcc Ir and tetragonal In.", "Our list of phases has no other structure of this formula, so none was compared."], "caution": "Some of these results are doubtful; see the notes after them.", "values": {"formation_energy_eV_per_atom": -0.908, "energy_above_hull_meV_per_atom": 78, "cohesive_energy_eV_per_atom": 5.89, "band_gap_eV": 0.0, "states_at_fermi_level_per_eV_per_atom": 0.45, "unenhanced_sommerfeld_coefficient_mJ_per_K2_per_mol_of_atoms": 1.05, "density_g_per_cm3": 10.16, "volume_Å3_per_atom": 17.81, "magnetic_order": "ferromagnetic", "kind_of_order_is_decided_in_this_method": false, "net_moment_μB_per_formula_unit": 0.12, "formation_energy_with_spin_orbit_eV_per_atom": -0.897, "band_gap_with_spin_orbit_eV": 0.0, "states_at_fermi_level_with_spin_orbit_per_eV_per_atom": 0.45, "dimensions_of_bonding": 3, "is_polar": false, "nearest_neighbours_Å": {"Sc–Ir": 2.8, "Sc–In": 2.91}, "neighbours": {"Sc": "6 Ir (4 at 2.80 and 2 at 2.91 Å), 2 In at 2.91 Å and 6 Sc (1 at 3.21, 4 at 3.24 and 1 at 3.58 Å)", "Ir1": "8 Sc at 2.80 Å and 4 Ir at 3.24 Å", "Ir2": "8 Sc at 2.91 Å and 4 In at 3.24 Å", "Ir3": "8 Sc at 2.80 Å and 4 Ir at 3.24 Å", "In": "8 Sc at 2.91 Å and 4 Ir at 3.24 Å"}, "lowest_mixture_of_other_formulas": [{"formula": "Sc5Ir4In", "space_group": "P4/mmm", "share_of_atoms": 0.625, "formation_energy_eV_per_atom": -1.014, "structure_is_from": "Alexandria"}, {"formula": "Sc3Ir2In", "space_group": "P4/mmm", "share_of_atoms": 0.375, "formation_energy_eV_per_atom": -0.94, "structure_is_from": "Alexandria"}], "energy_above_that_mixture_meV_per_atom": 78}, "structure": {"cell": {"a": 4.579, "c": 6.793}, "sites": [["Sc", "4i", 0, 0.5, 0.2362], ["Ir", "1a", 0, 0, 0], ["Ir", "1b", 0, 0, 0.5], ["Ir", "1c", 0.5, 0.5, 0], ["In", "1d", 0.5, 0.5, 0.5]], "relaxed_in": "r²SCAN", "before_relaxation": {"source": "a calculated one from the Alexandria database", "space_group": "P4/mmm", "cell": {"a": 4.562, "c": 6.95}, "sites": [["Sc", "4i", 0, 0.5, 0.2346], ["Ir", "1a", 0, 0, 0], ["Ir", "1b", 0, 0, 0.5], ["Ir", "1c", 0.5, 0.5, 0], ["In", "1d", 0.5, 0.5, 0.5]]}}, "notes_on_the_results": {"notes": ["Another state ties with parallel spins, which are shown by convention.", "The magnetic order is undecided, since the lowest states are too close to rank with confidence. DFT often gives a metal weak moments that the real one lacks, so this one's may not be real."]}, "run_times": {"relaxation_and_ground_state": ["The learned potential PET-MAD, first guess at the structure, which DFT may not use (8 atoms): 14 s on 4 vCPUs (AMD EPYC).", "Our DFT code, r²SCAN single point, 14 runs: from 6 s (8 atoms, 216 k-points, light settings) to 40 s (16 atoms, 128 k-points, spin-polarised, light settings) on 4 vCPUs, summing to 4.2 min.", "Our DFT code, r²SCAN single point, 5 runs (16 atoms, spin-polarised): from 12 s (108 k-points, light settings) to 43 s (128 k-points, light settings) on 16 vCPUs (AMD EPYC), summing to 2.1 min.", "Our DFT code, r²SCAN relaxation, 5 runs (spin-polarised): from 11 s (8 atoms, 256 k-points, 5 steps) to 54 s (16 atoms, 324 k-points, 6 steps) on 16 vCPUs (AMD EPYC), summing to 2.1 min.", "Our DFT code, r²SCAN relaxation, 2 runs (8 atoms, 256 k-points, 5 steps): 16 s each on 4 vCPUs (Intel Xeon).", "Our DFT code, r²SCAN single point with band energies (8 atoms, 648 k-points, bands at 157 k-points, spin-polarised): 18 s on 16 vCPUs (AMD EPYC).", "Our DFT code, r²SCAN single point with density of states, 2 runs (8 atoms, 245 k-points, 1,960-point k-mesh for the density of states, spin-polarised): 9 to 13 s each on 16 vCPUs.", "Our DFT code, r²SCAN+SOC single point with density of states (8 atoms, 245 k-points, 1,960-point k-mesh for the density of states): 47 s on 16 vCPUs (AMD EPYC).", "Together these used 1.9 vCPU-hours."]}}